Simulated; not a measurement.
{"formula": "La2WO6", "space_group": "Pmn2_1", "property": "point defect", "of": {"defect": "La on W's site", "site": ["W", "2a", 0, 0.2492, 0.5205]}, "method": {"name": "DD-RSH-CAM supercell at one k-point, with the atoms held where r²SCAN left them after a search in PBEsol, and corrected for its size", "program": "VASP 6.6.1, with our DFT code for the band gap and the permittivities, and pydefect 0.10.1 for the correction", "known_error": "This sort of defect wasn't checked systematically, but donors' levels deeper than 0.1 eV were 0.4 eV from measured ones on average, and anion vacancies' 0.2 eV."}, "notes": ["The remaining notes are on the crystal's structure and ground state.", "A real form can lie above another if it is made at high pressure or temperature. DFT can also misrank two forms, as r²SCAN puts rutile above anatase, and hcp Co above bcc.", "In a wide-gap oxide of Ti, V, Nb, Ta, Mo or W, the gap in r²SCAN is typically 0 to 15% below the measured edge of absorption, by our tests."], "caution": "Some of these results are doubtful; see the notes after them.", "values": {"stable_charges": null, "transition_levels": null}, "structure": {"cell": {"a": 16.578, "b": 8.89, "c": 5.529}, "sites": [["La", "2a", 0, 0.0371, 0], ["La", "2a", 0, 0.7106, 0.4158], ["La", "4b", 0.1598, 0.0059, 0.5065], ["La", "4b", 0.1811, 0.3411, 0.0371], ["W", "2a", 0, 0.2492, 0.5205], ["W", "4b", 0.1682, 0.7299, 0.989], ["O", "2a", 0, 0.0077, 0.5414], ["O", "2a", 0, 0.4482, 0.5373], ["O", "4b", 0.0794, 0.2117, 0.2743], ["O", "4b", 0.0837, 0.2139, 0.7565], ["O", "4b", 0.0957, 0.874, 0.17], ["O", "4b", 0.0996, 0.7709, 0.7283], ["O", "4b", 0.1108, 0.5828, 0.1494], ["O", "4b", 0.2296, 0.572, 0.8593], ["O", "4b", 0.2416, 0.798, 0.231], ["O", "4b", 0.2449, 0.8608, 0.7701]], "relaxed_in": "r²SCAN", "starting_structure": "a measured one from the Crystallography Open Database"}, "ground_state": {"method": "r²SCAN", "program": "our DFT code", "energy_above_hull_meV_per_atom": 7, "magnetic_order": "none"}, "notes_on_the_results": {"notes": ["Charges from +1 to −3 were calculated, in a supercell of 108 atoms whose images lie 10.5 Å apart. There, at one mean-value k-point, away from Γ, VASP relaxed 16 defect structures with PBEsol, and then, with r²SCAN, the best at each charge that the defect held. A relaxation stops, often at its first step in the second functional, once it is predicted to gain under 4 meV more in the first or 8 meV in the second, and that gain is counted. One that runs out of steps may have up to 50 meV left. The size correction (after Kumagai and Oba) uses a static permittivity of 18 to 25 by axis. Of two sites it is on the one that is lowest at a charge of −3, by 0.25 eV in PBEsol. Its other charges were started only there, and on another site its levels may differ.", "VASP then ran DD-RSH-CAM on five of the defect's structures and on the perfect cell, with the atoms held. Those are the states that were stable in r²SCAN or might become so, and the hybrid hasn't tested any other charge. The valence-band top is the perfect cell's highest level, moved by r²SCAN's step from its k-point to the true top, and the gap of 5.6 eV is DD-RSH-CAM's by our DFT code. These values leave out spin–orbit coupling, which narrows the ground state's gap by 0.04 eV. DD-RSH-CAM's share of exact exchange falls from 100% at short range to 23% at long range, which is the inverse of the crystal's electronic permittivity, and is half way between at 0.4 Å. Where a band edge is made of d levels whose shell isn't full, DD-RSH-CAM's gap can be far too wide: by 1 to 3 eV in the monoxides from MnO to NiO (Liu et al., 2020, J. Phys.: Condens. Matter 32, 015502). In our tests it is 0.7 eV too wide in TiO₂, whose shell is empty, and in LiCoO₂, whose cobalt has no moment, it is 6.5 eV where HSE06 gives 4.2.", "Its levels in DD-RSH-CAM aren't settled, since not every run finished soundly.", "Counting from the valence-band top, the study from r²SCAN's energies, in HSE06's gap of 4.3 eV, has (+1/0) at 0.23 eV; (0/−1) at 1.36 eV; (−1/−3) at 1.85 eV. That puts (+1/0) 4.11 eV, (0/−1) 2.98 eV and (−1/−3) 2.49 eV below HSE06's conduction-band bottom.", "These further numbers aren't settled. By DD-RSH-CAM's own states, at 0, −1, −2 and −3, (0/−1) lies 2.36 eV above the valence-band top, (−1/−2) lies 2.74 eV above the valence-band top and (−2/−3) lies 2.78 eV below the conduction-band bottom.", "The remaining notes are on the crystal's structure and ground state.", "The crystal lies 7 meV per atom above another structure of this formula, one from the Materials Project in space group P2_12_12_1."]}, "run_times": {"this_property": ["Our DFT code, r²SCAN DFPT permittivity and Born charges with their ground state (54 atoms, 12 k-points, further k-points of its own for the field's response): 2.1 min on 16 vCPUs (AMD EPYC).", "Our DFT code, RPA@r²SCAN dielectric matrix at one q-point with its ground state (54 atoms, 2 k-points, 3,399 empty bands, 100 eV screening cutoff): 7.2 min on 16 vCPUs (AMD EPYC).", "Our DFT code, DD-RSH-CAM single point (54 atoms, 8 k-points): 3.9 min on 32 vCPUs (AMD EPYC).", "Our DFT code, DD-RSH-CAM's screened stand-in single point with band energies (54 atoms, 8 k-points, bands at 2 k-points): 6.3 min on 32 vCPUs (AMD EPYC).", "Our DFT code, r²SCAN single point (54 atoms, 12 k-points): 43 s on 4 vCPUs (AMD EPYC).", "Our DFT code, HSE06 single point with band energies (54 atoms, 8 k-points, bands at 2 k-points): 6.3 min on 32 vCPUs (AMD EPYC).", "Our DFT code, r²SCAN single point with band energies (54 atoms, 30 k-points, bands at 4 k-points): 30 s on 16 vCPUs (AMD EPYC).", "Our DFT code, r²SCAN DFPT Γ-point phonons, permittivity and Born charges with their ground state (54 atoms, 12 k-points, further k-points of its own for the field's response): 8.0 min on 16 vCPUs (AMD EPYC).", "pydefect, finite-size charge corrections, 20 runs: 2 to 4 s each on 4 vCPUs (AMD EPYC), summing to 50 s.", "Its runs, timed or not, include those on the perfect crystal, and the semilocal search for the defect's structures."]}}